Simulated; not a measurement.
{"formula": "Ba3CaTe4", "space_group": "Cmmm", "property": "band gap under pressure", "method": {"name": "r²SCAN+rVV10, from cells of slightly less and more volume with the shape and atoms relaxed, at 0 K", "program": "dft", "known_error": "In our tests of r²SCAN on nine mostly stiff crystals without moments, the gap's dE/d ln V was on average 1.0 eV from the measured one and its dE/dP 7 meV per GPa, though a soft crystal's error per GPa can be many times that."}, "notes": ["The slopes leave out spin–orbit coupling, which can change them.", "The remaining notes are on the crystal's structure and ground state.", "The gap in r²SCAN+rVV10 is typically 20 to 30% too narrow, by our tests.", "With spin–orbit coupling a gap in r²SCAN+rVV10 is usually too narrow, so it needn't be nearer the real one than the gap without."], "values": {"gap_slope_with_pressure_meV_per_GPa": -66.2, "gap_slope_with_log_volume_eV": 2.26, "least_direct_gap_slope_with_log_volume_eV": 2.25, "hydrostatic_bulk_modulus_GPa": 34.2}, "structure": {"cell": {"a": 9.707, "b": 13.72, "c": 4.851}, "sites": [["Ba", "2a", 0, 0, 0], ["Ba", "4f", 0.25, 0.25, 0.5], ["Ca", "2b", 0.5, 0, 0], ["Te", "4h", 0.2665, 0, 0.5], ["Te", "4i", 0, 0.2587, 0]], "relaxed_in": "r²SCAN+rVV10", "starting_structure": "a calculated one from the Alexandria database"}, "ground_state": {"method": "r²SCAN+rVV10", "program": "dft", "energy_above_hull_meV_per_atom": 35, "band_gap_eV": 1.83, "band_gap_with_spin_orbit_eV": 1.56, "magnetic_order": "none"}, "notes_on_the_results": {"notes": ["With 2% less and more volume (steps of 0.02 in ln V), and the shape and atoms relaxed, the pressure changes by +0.71 and −0.65 GPa, which is a bulk modulus of 34.2 GPa. Each 1% of volume changes a by 0.33%, b by 0.34% and c by 0.33%.", "The r²SCAN+rVV10 gap changes by −47 meV when squeezed and by +44 meV when stretched, so dE/d ln V is 2.26 eV and dE/dP is −66.2 meV per GPa.", "The least direct gap changes by −47 meV when squeezed and by +43 meV when stretched, so its dE/d ln V is 2.25 eV and its dE/dP is −65.8 meV per GPa."]}, "run_times": {"this_property": ["r²SCAN+rVV10 relaxation in a fixed cell, 6 runs (8 atoms, 120 k-points): from 7 s (1 step) to 11 s (2 steps) on 16 vCPUs (AMD EPYC), summing to 53 s.", "r²SCAN+rVV10 single point with band energies, 3 runs (8 atoms, 32 k-points, bands at 38 k-points): 9 to 19 s each on 4 vCPUs (AMD EPYC), summing to 38 s.", "Together these used 17 vCPU-minutes."]}}